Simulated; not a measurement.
{"formula": "WPt6Au", "space_group": "P4/mmm", "property": "electric field gradients and quadrupole couplings", "method": {"name": "r²SCAN", "program": "dft", "known_error": "These runs use's own PAW data, which differ from the ground state's."}, "notes": ["The gradients are for atoms at rest. Vzz is the tensor's principal value of largest size. A coupling is the size of eQVzz/h, for the isotope's tabulated quadrupole moment Q (Stone, IAEA, INDC(NDS)-0833, 2021). A site's number counts its element's sites in the structure's order.", "Spin–orbit coupling is left out, which can move the gradients at and beside W, Pt and Au. In our tests it moved some heavy elements' by next to nothing, and Bi's in Bi₂Se₃ by over half."], "caution": "Some of these results are doubtful; see the notes after them.", "structure": {"cell": {"a": 3.977, "c": 7.857}, "sites": [["W", "1a", 0, 0, 0], ["Pt", "1c", 0.5, 0.5, 0], ["Pt", "1d", 0.5, 0.5, 0.5], ["Pt", "4i", 0, 0.5, 0.2367], ["Au", "1b", 0, 0, 0.5]], "relaxed_in": "r²SCAN", "starting_structure": "a calculated one from the Alexandria database"}, "values": {"sites": {"W": {"Vzz_1e21_V_per_m2": 0.56, "asymmetry": 0.0}, "Pt1": {"Vzz_1e21_V_per_m2": -7.76, "asymmetry": 0.0}, "Pt2": {"Vzz_1e21_V_per_m2": 3.35, "asymmetry": 0.0}, "Pt3": {"Vzz_1e21_V_per_m2": -7.45, "asymmetry": 0.58}, "Au": {"Vzz_1e21_V_per_m2": 7.78, "asymmetry": 0.0, "Vzz_axis": "along c", "isotope": "197Au", "quadrupole_coupling_size_MHz": 103, "highest_NQR_line_MHz": 51.5}}}, "ground_state": {"method": "r²SCAN", "program": "dft", "energy_above_hull_meV_per_atom": 28, "magnetic_order": "none"}, "notes_on_the_results": {"notes": ["By Löwdin's projections in the DFT code, Au's d orbitals hold 9.69 electrons, and dxy + dx²−y² − (dxz + dyz)/2 − dz² is 0.00, with z along the axis of Vzz. These counts move charge from anions to cations, so they compare only between sites with like neighbours, and to about 0.03 electron. A positive imbalance makes Vzz more positive, but uneven p orbitals, which aren't counted, often outweigh it.", "The gradient at Pt1, Pt2 and Pt3 is what is left of large parts that cancel.", "The gradient at Au is less sure than the known error says. Those of linear gold(I) were 11 to 38% too small, and those of square-planar gold(III) up to 1.9 mm/s off, most of all where the measured one is near zero.", "At W, Pt1, Pt2 and Pt3, a coarser mesh of k-points may change the gradient by up to a quarter, or by 0.04 × 10²¹ V/m² where it is small.", "We haven't compared a gradient at W, Pt1, Pt2 and Pt3 with measurement, so the known error doesn't cover it."]}, "run_times": {"this_property": ["r²SCAN single point with electric field gradients (8 atoms, 3,150 k-points): 71 s on 4 vCPUs (Intel Xeon).", "r²SCAN single point with electric field gradients on a coarser k-mesh as a check (8 atoms, 1,536 k-points): 67 s on 4 vCPUs (Intel Xeon).", "r²SCAN single point (8 atoms, 810 k-points): 22 s on 4 vCPUs (AMD EPYC).", "Together these used 11 vCPU-minutes."]}}